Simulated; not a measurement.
{"formula": "Sc2Pd2Zn", "space_group": "Immm", "property": "electric field gradients and quadrupole couplings", "method": {"name": "r²SCAN", "program": "our DFT code", "known_error": "In our tests on 74 crystals, 83 quadrupole couplings of various elements lay typically 10% from the measured ones, and within 25% four times in five, though small ones can be far off."}, "notes": ["The gradients are for atoms at rest. Vzz is the tensor's principal value of largest size. A coupling is the size of eQVzz/h, for the isotope's tabulated quadrupole moment Q (Stone, IAEA, INDC(NDS)-0833, 2021).", "The gradient at Pd is what is left of large parts that cancel. In our repeats of gradients over 0.3 × 10²¹ V/m² that passed our other checks, our DFT code's and VASP's sizes differed by over a quarter at 3 of 36 sites of Pd and 12 of 55 of Pt."], "caution": "Some of these results are doubtful; see the notes after them.", "structure": {"cell": {"a": 4.249, "b": 5.532, "c": 7.647}, "sites": [["Sc", "4i", 0, 0, 0.2988], ["Pd", "4g", 0, 0.2637, 0], ["Zn", "2b", 0, 0.5, 0.5]], "relaxed_in": "r²SCAN", "starting_structure": "a calculated one from the Alexandria database"}, "values": {"sites": {"Sc": {"Vzz_1e21_V_per_m2": -1.48, "asymmetry": 0.81, "Vzz_axis": "along c", "isotope": "45Sc", "quadrupole_coupling_size_MHz": 7.9, "highest_NQR_line_MHz": 1.57}, "Pd": {"Vzz_1e21_V_per_m2": 14.4, "asymmetry": 0.37, "isotope": "105Pd", "quadrupole_coupling_size_MHz": 230, "highest_NQR_line_MHz": 67.2}, "Zn": {"Vzz_1e21_V_per_m2": 8.37, "asymmetry": 0.67, "isotope": "67Zn", "quadrupole_coupling_size_MHz": 24.7, "highest_NQR_line_MHz": 6.9}}}, "ground_state": {"method": "r²SCAN", "program": "our DFT code", "energy_above_hull_meV_per_atom": 49, "magnetic_order": "none"}, "notes_on_the_results": {"notes": ["At Pd and Zn, a coarser mesh of k-points may change the gradient by up to a quarter, or by 0.04 × 10²¹ V/m² where it is small.", "Where the asymmetry is near 1, Vzz's sign and axis say little."]}, "run_times": {"this_property": ["Our DFT code, r²SCAN single point with electric field gradients (5 atoms, 4,800 k-points): 17 s on 16 vCPUs (AMD EPYC).", "Our DFT code, r²SCAN single point with electric field gradients (5 atoms, 2,025 k-points): 24 s on 4 vCPUs (AMD EPYC).", "Together these used 6.1 vCPU-minutes."]}}